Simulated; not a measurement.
{"formula": "Cu3POSe3", "space_group": "Cm", "property": "Bader charges", "method": {"name": "r²SCAN, with Bader's analysis of the density", "program": "our DFT code", "known_error": "In our tests on over 100 crystals, our DFT code's and VASP's mean charges of an element differed by 0.01 e in the median, and by about 0.3 e at most, in perchlorates, where our DFT code's match a calculation with all the electrons."}, "notes": ["Sites are numbered by element in the order of the structure's list, and are given only where an element's atoms differ by 0.05 e or more.", "A Bader charge is not an oxidation state: in a salt it's usually smaller, and in an alloy it also counts how the atoms share the space.", "Our own script averages the atoms' charges, and gives any maximum of the density on a bond between two like atoms of a non-metal or metalloid to those atoms.", "The remaining notes are on the crystal's structure and ground state.", "r²SCAN binds monovalent Cu in oxides too weakly against divalent Cu and the metal, by about 0.1 eV for each Cu atom in our test against measurement. So it makes Cu₂O unstable against CuO and Cu, though the real one is stable.", "r²SCAN puts Cu's and Ag's filled d levels too high, so such a compound's gap is typically 0.6 to 1.1 eV too narrow, and can close."], "values": {"mean_charges_e": {"Cu": 0.47, "P": 1.43, "O": -1.46, "Se": -0.46}, "charges_of_unlike_sites_e": {"Cu1": 0.37, "Cu2": 0.51}, "mean_basin_volumes_Å3": {"Cu": 15.1, "P": 12.0, "O": 16.3, "Se": 25.8}}, "structure": {"cell": {"a": 8.215, "b": 7.454, "c": 6.353, "beta": 129.07}, "sites": [["Cu", "2a", 0, 0, 0], ["Cu", "4b", 0.1694, 0.282, 0.5932], ["P", "2a", 0.6441, 0, 0.1264], ["O", "2a", 0.5835, 0, 0.31], ["Se", "2a", 0.9981, 0, 0.364], ["Se", "4b", 0.0346, 0.264, 0.8372]], "relaxed_in": "r²SCAN", "starting_structure": "a calculated one from the Open Quantum Materials Database"}, "ground_state": {"method": "r²SCAN", "program": "our DFT code", "energy_above_hull_meV_per_atom": 122, "magnetic_order": "none"}, "run_times": {"this_property": ["Our DFT code, r²SCAN single point with Bader charges (8 atoms, 252 k-points): 83 s on 4 vCPUs (Intel Xeon)."]}}